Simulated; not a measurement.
{"formula": "Sr2InSbO6", "space_group": "P2_1/c", "property": "Raman spectrum", "method": {"name": "harmonic modes at Γ, from force constants, Born charges and Raman tensors by perturbation theory in r²SCAN, with Placzek's formula for a powder's areas at 532 nm and 300 K, off resonance", "program": "The DFT code, with our own scripts for the modes, their symmetries and their areas", "known_error": "In our tests on 40 insulators, half of 110 measured Raman lines were met within 1.4%, and nine in ten within 7%; the line of largest area was the one that is measured strongest in 8 of 10 crystals (whose spectra we took from memory), and no efficiency was set against a measured one."}, "notes": ["Strongest means of largest area. Widths aren't calculated, and a narrow line may stand taller.", "Only a few kinds of bond are examined in naming a mode's motion, so it may also stretch others.", "The values leave out spin–orbit coupling.", "The remaining notes are on the crystal's structure and ground state.", "The gap in r²SCAN is typically 20 to 30% too narrow, by our tests."], "caution": "Some of these results are doubtful; see the notes after them.", "values": {"lines_allowed_by_symmetry": 24, "strongest_line_cm-1": 740, "strongest_line_percent_of_area": 43, "strongest_line_efficiency_1e-9_per_cm_per_sr": 110, "total_efficiency_1e-9_per_cm_per_sr": 250, "lines": [{"frequency_cm-1": 98, "symmetry": "Ag", "area_percent_of_strongest": 11, "kinetic_energy_and_motion": "Sr 76%, O 24%"}, {"frequency_cm-1": 115, "symmetry": "Bg", "area_percent_of_strongest": "<1", "kinetic_energy_and_motion": "Sr 89%"}, {"frequency_cm-1": 117, "symmetry": "Ag", "area_percent_of_strongest": 3, "kinetic_energy_and_motion": "Sr 52%, O 48%"}, {"frequency_cm-1": 137, "symmetry": "Ag", "area_percent_of_strongest": 2, "kinetic_energy_and_motion": "Sr 94%"}, {"frequency_cm-1": 137, "symmetry": "Bg", "area_percent_of_strongest": "<1", "kinetic_energy_and_motion": "O 61%, Sr 39%"}, {"frequency_cm-1": 138, "symmetry": "Bg", "area_percent_of_strongest": 5, "kinetic_energy_and_motion": "O 75%, Sr 25%"}, {"frequency_cm-1": 152, "symmetry": "Bg", "area_percent_of_strongest": 6, "kinetic_energy_and_motion": "Sr 56%, O 44%"}, {"frequency_cm-1": 161, "symmetry": "Bg", "area_percent_of_strongest": "<1", "kinetic_energy_and_motion": "Sr 78%, O 22%"}, {"frequency_cm-1": 175, "symmetry": "Ag", "area_percent_of_strongest": 6, "kinetic_energy_and_motion": "Sr 66%, O 34%"}, {"frequency_cm-1": 213, "symmetry": "Ag", "area_percent_of_strongest": 7, "kinetic_energy_and_motion": "O 95%"}, {"frequency_cm-1": 250, "symmetry": "Ag", "area_percent_of_strongest": 48, "kinetic_energy_and_motion": "O 95%"}, {"frequency_cm-1": 276, "symmetry": "Bg", "area_percent_of_strongest": 1, "kinetic_energy_and_motion": "O 90%"}, {"frequency_cm-1": 320, "symmetry": "Ag", "area_percent_of_strongest": 3, "kinetic_energy_and_motion": "O 99%"}, {"frequency_cm-1": 359, "symmetry": "Bg", "area_percent_of_strongest": 1, "kinetic_energy_and_motion": "O 98%"}, {"frequency_cm-1": 383, "symmetry": "Bg", "area_percent_of_strongest": 1, "kinetic_energy_and_motion": "O 99%"}, {"frequency_cm-1": 403, "symmetry": "Ag", "area_percent_of_strongest": 4, "kinetic_energy_and_motion": "O 100%"}, {"frequency_cm-1": 409, "symmetry": "Ag", "area_percent_of_strongest": 6, "kinetic_energy_and_motion": "O 100%"}, {"frequency_cm-1": 436, "symmetry": "Bg", "area_percent_of_strongest": "<1", "kinetic_energy_and_motion": "O 100%"}, {"frequency_cm-1": 515, "symmetry": "Bg", "area_percent_of_strongest": 11, "kinetic_energy_and_motion": "O 100%; stretches Sb–O"}, {"frequency_cm-1": 516, "symmetry": "Ag", "area_percent_of_strongest": 7, "kinetic_energy_and_motion": "O 100%; stretches Sb–O"}, {"frequency_cm-1": 518, "symmetry": "Ag", "area_percent_of_strongest": 4, "kinetic_energy_and_motion": "O 100%; stretches Sb–O"}, {"frequency_cm-1": 693, "symmetry": "Bg", "area_percent_of_strongest": 1, "kinetic_energy_and_motion": "O 99%; stretches Sb–O"}, {"frequency_cm-1": 723, "symmetry": "Bg", "area_percent_of_strongest": "<1", "kinetic_energy_and_motion": "O 100%; stretches Sb–O"}, {"frequency_cm-1": 740, "symmetry": "Ag", "area_percent_of_strongest": 100, "kinetic_energy_and_motion": "O 100%; stretches Sb–O"}], "optical_modes_by_where_symmetry_allows_them": {"Raman": "12Ag + 12Bg", "infrared": "17Au + 16Bu"}, "mean_electronic_permittivity": 3.94}, "structure": {"cell": {"a": 5.736, "b": 5.754, "c": 9.925, "beta": 125.2}, "sites": [["Sr", "4e", 0.2563, 0.0298, 0.75], ["In", "2a", 0, 0, 0], ["Sb", "2d", 0.5, 0, 0.5], ["O", "4e", 0.1901, 0.016, 0.2604], ["O", "4e", 0.2628, 0.7064, 0.0362], ["O", "4e", 0.3338, 0.2258, 0.038]], "relaxed_in": "r²SCAN", "starting_structure": "a calculated one from the Materials Project"}, "ground_state": {"method": "r²SCAN", "program": "dft", "energy_above_hull_meV_per_atom": 0, "magnetic_order": "none"}, "notes_on_the_results": {"notes": ["In the vibration at 740 cm⁻¹, with the largest move of an atom taken as 0.1 Å, the first-order changes of length include +0.10 Å for Sb–O (1.99 Å long), −0.10 to −0.09 Å for In–O (2.15 to 2.16 Å long) and −0.02 to 0.00 Å for Sr–O (2.52 to 2.87 Å long, and changing most at 2.53).", "For the three strongest lines, the sites with at least 15% of the kinetic energy are: O2 (34%), O1 (34%) and O3 (33%) in the Ag line at 740 cm⁻¹; O2 (43%), O1 (29%) and O3 (23%) in the Ag line at 250 cm⁻¹; O3 (51%) and O2 (49%) in the Bg line at 515 cm⁻¹. An element's sites are numbered in the structure's order.", "With a least direct gap of only 2.69 eV in r²SCAN, the Raman strengths are rough, and in our test a gap of 1.2 eV gave ZnO the wrong strongest line. They grow fast as a gap narrows, so any error in the gap shows in them, and a laser of 2.33 eV that is near the real gap, or above it, gives other strengths, by resonance.", "A separate calculation of its harmonic spectrum, by frozen waves, found no imaginary mode at its own wavevectors.", "The remaining notes are on the crystal's structure and ground state.", "Learned potentials relaxed some other structures of this formula and put them higher, and DFT didn't calculate them, so one may still be lower."]}, "run_times": {"this_property": ["r²SCAN DFPT Γ-point phonons, permittivity and Born charges with their ground state (20 atoms, 60 k-points, further k-points of its own for the field's response): 70 s on 16 vCPUs (AMD EPYC).", "r²SCAN DFPT Raman tensors and χ⁽²⁾ with their ground state (20 atoms, 48 k-points, 75-point k-mesh for the density and further k-points of its own for the field's response): 94 s on 16 vCPUs (AMD EPYC).", "Together these used 44 vCPU-minutes."]}}